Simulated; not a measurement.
{"series": "The ions of Mo(EtCp)(CO)ₙ, in the gas", "what_changes": "the number of CO ligands, n", "about": "These values are gathered from the members' own records, and the series may have further members that aren't given here. A pair of members is compared in the methods that have both. The methods disagree on it if two put it in opposite orders, each by more than any stated margin, and it's otherwise too close to tell if one is within that margin. Signs are counted likewise. A percentage is null where the mean size is within the margin. Agreement between methods doesn't show that they're right.", "quantities": [{"quantity": "the vertical ionisation energy, in eV", "methods_and_checks": ["Single points in PySCF, in a triple-zeta basis with diffuse functions (quadruple zeta for CCSD(T)), on ωB97X-D3(BJ) structures, with a shared spin–orbit shift and, unless the value is vertical, zero-point energy. A member may never have been made. The check that follows covers only the members that are marked as within it. On 24 measured vertical ionisation energies of transition metals' compounds (d⁰ and d¹⁰ halides and oxides, metallocenes and two carbonyls), ωB97M-V is off by a mean of 0.22 eV (2.3%), which passes the limit of 5% that was set beforehand, as do its trends."], "members": [{"member": "Mo(EtCp)", "note": "It's within the check.", "ωB97M-V": 5.92, "PBE0-D3(BJ)": 5.94, "r²SCAN-D4": 6.03, "B2GP-PLYP-D3(BJ)": 5.89, "CCSD(T)": 6.01}, {"member": "Mo(EtCp)(CO)", "note": "It's within the check. In the reference determinant of B2GP-PLYP-D3(BJ), Mo(EtCp)(CO) is a mixture of spins (⟨S²⟩ is 0.92, against 0.75 for a pure doublet), which makes B2GP-PLYP-D3(BJ) less sure.", "ωB97M-V": 6.46, "PBE0-D3(BJ)": 6.44, "r²SCAN-D4": 6.43, "B2GP-PLYP-D3(BJ)": 6.53}, {"member": "Mo(EtCp)(CO)2", "note": "It's within the check. In ωB97M-V, Mo(EtCp)(CO)2⁺ at the neutral's structure is a mixture of spins (⟨S²⟩ is 0.47, against 0.00 for a pure singlet), and no energy is corrected for that.", "ωB97M-V": 6.94, "PBE0-D3(BJ)": 7.02, "r²SCAN-D4": 7.05, "B2GP-PLYP-D3(BJ)": 7.09}], "agreement": {"margin": 0.05, "all methods": {"on_each_member's_sign": {"agree": 3, "disagree": 0}, "on_each_pair's_order": {"agree": 3, "disagree": 0}}, "PBE0-D3(BJ) against ωB97M-V": {"on_each_member's_sign": {"agree": 3, "disagree": 0}, "on_each_pair's_order": {"agree": 3, "disagree": 0}, "mean_difference": 0.0267, "mean_absolute_difference_as_percent_of_the_mean_size": 0.6, "mean_absolute_difference_in_changes_between_members_as_percent_of_their_mean_size": 9.8}, "r²SCAN-D4 against ωB97M-V": {"on_each_member's_sign": {"agree": 3, "disagree": 0}, "on_each_pair's_order": {"agree": 3, "disagree": 0}, "mean_difference": 0.0633, "mean_absolute_difference_as_percent_of_the_mean_size": 1.3, "mean_absolute_difference_in_changes_between_members_as_percent_of_their_mean_size": 13.7}, "B2GP-PLYP-D3(BJ) against ωB97M-V": {"on_each_member's_sign": {"agree": 3, "disagree": 0}, "on_each_pair's_order": {"agree": 3, "disagree": 0}, "mean_difference": 0.0633, "mean_absolute_difference_as_percent_of_the_mean_size": 1.3, "mean_absolute_difference_in_changes_between_members_as_percent_of_their_mean_size": 17.6}}}, {"quantity": "the adiabatic ionisation energy, in eV", "methods_and_checks": ["Single points in PySCF, in a triple-zeta basis with diffuse functions (quadruple zeta for CCSD(T)), on ωB97X-D3(BJ) structures, with a shared spin–orbit shift and, unless the value is vertical, zero-point energy. A member may never have been made. Each ion has the lowest form that any start reached. Other isomers weren't searched for, and may lie lower. The check that follows covers only the members that are marked as within it. On 23 measured adiabatic ionisation energies of transition metals' compounds (small oxides, carbonyls, Cp compounds and three monofluorides), ωB97M-V is off by a mean of 0.22 eV (2.9%), which passes the limit of 5% that was set beforehand, as do its trends."], "members": [{"member": "Mo(EtCp)", "note": "Mo(EtCp)⁺ has 1 new Mo–C contact at a bonding distance (2.55 Å). So this value isn't comparable with an intact ion's.", "ωB97M-V": 5.49, "PBE0-D3(BJ)": 5.55, "r²SCAN-D4": 5.68, "B2GP-PLYP-D3(BJ)": 5.37, "CCSD(T)": 5.5}, {"member": "Mo(EtCp)(CO)", "note": "It's within the check. In the reference determinant of B2GP-PLYP-D3(BJ), Mo(EtCp)(CO) is a mixture of spins (⟨S²⟩ is 0.92, against 0.75 for a pure doublet), which makes B2GP-PLYP-D3(BJ) less sure. ", "ωB97M-V": 6.17, "PBE0-D3(BJ)": 6.22, "r²SCAN-D4": 6.25, "B2GP-PLYP-D3(BJ)": 6.29}, {"member": "Mo(EtCp)(CO)2", "note": "Mo(EtCp)(CO)2⁺ has 1 new Mo–H contact at a bonding distance (2.09 Å). So this value isn't comparable with an intact ion's. The triplet of Mo(EtCp)(CO)2⁺ lies too close to its singlet to be sure of its spin.", "ωB97M-V": 6.56, "PBE0-D3(BJ)": 6.72, "r²SCAN-D4": 6.82, "B2GP-PLYP-D3(BJ)": 6.67}], "agreement": {"margin": 0.05, "all methods": {"on_each_member's_sign": {"agree": 3, "disagree": 0}, "on_each_pair's_order": {"agree": 3, "disagree": 0}}, "PBE0-D3(BJ) against ωB97M-V": {"on_each_member's_sign": {"agree": 3, "disagree": 0}, "on_each_pair's_order": {"agree": 3, "disagree": 0}, "mean_difference": 0.09, "mean_absolute_difference_as_percent_of_the_mean_size": 1.5, "mean_absolute_difference_in_changes_between_members_as_percent_of_their_mean_size": 10.3}, "r²SCAN-D4 against ωB97M-V": {"on_each_member's_sign": {"agree": 3, "disagree": 0}, "on_each_pair's_order": {"agree": 3, "disagree": 0}, "mean_difference": 0.177, "mean_absolute_difference_as_percent_of_the_mean_size": 2.9, "mean_absolute_difference_in_changes_between_members_as_percent_of_their_mean_size": 16.8}, "B2GP-PLYP-D3(BJ) against ωB97M-V": {"on_each_member's_sign": {"agree": 3, "disagree": 0}, "on_each_pair's_order": {"agree": 3, "disagree": 0}, "mean_difference": 0.0367, "mean_absolute_difference_as_percent_of_the_mean_size": 1.9, "mean_absolute_difference_in_changes_between_members_as_percent_of_their_mean_size": 22.4}}}, {"quantity": "the adiabatic electron affinity, in eV", "methods_and_checks": ["Single points in PySCF, in a triple-zeta basis with diffuse functions (quadruple zeta for CCSD(T)), on ωB97X-D3(BJ) structures, with a shared spin–orbit shift and, unless the value is vertical, zero-point energy. A member may never have been made. Each ion has the lowest form that any start reached. Other isomers weren't searched for, and may lie lower. The check that follows covers only the members that are marked as within it. On 36 measured adiabatic electron affinities of transition metals' compounds (mostly oxides and carbonyls, with only two halides), ωB97M-V is off by a mean of 0.20 eV (9.8%), which passes the limit of 12% that was set beforehand, as do its trends."], "members": [{"member": "Mo(EtCp)", "note": "It's within the check.", "ωB97M-V": 0.96, "PBE0-D3(BJ)": 0.96, "r²SCAN-D4": 1.05, "B2GP-PLYP-D3(BJ)": 0.95, "CCSD(T)": 1.12}, {"member": "Mo(EtCp)(CO)", "note": "It's within the check. The methods disagree on the spin of Mo(EtCp)(CO)⁻: the quintet is lower in ωB97M-V, by up to 0.08 eV. The relaxed Mo(EtCp)(CO)⁻ is taken as the triplet in every method. The methods disagree on the spin of Mo(EtCp)(CO)⁻: the singlet is lower in B2GP-PLYP-D3(BJ), by up to 0.06 eV. The relaxed Mo(EtCp)(CO)⁻ is taken as the triplet in every method. Its own record has more doubts.", "ωB97M-V": 0.66, "PBE0-D3(BJ)": 0.76, "r²SCAN-D4": 0.9, "B2GP-PLYP-D3(BJ)": 0.66}, {"member": "Mo(EtCp)(CO)2", "note": "It's within the check. ", "ωB97M-V": 1.45, "PBE0-D3(BJ)": 1.57, "r²SCAN-D4": 1.63, "B2GP-PLYP-D3(BJ)": 1.86}], "agreement": {"margin": 0.05, "all methods": {"on_each_member's_sign": {"agree": 3, "disagree": 0}, "on_each_pair's_order": {"agree": 3, "disagree": 0}}, "PBE0-D3(BJ) against ωB97M-V": {"on_each_member's_sign": {"agree": 3, "disagree": 0}, "on_each_pair's_order": {"agree": 3, "disagree": 0}, "mean_difference": 0.0733, "mean_absolute_difference_as_percent_of_the_mean_size": 7.2, "mean_absolute_difference_in_changes_between_members_as_percent_of_their_mean_size": 15.2}, "r²SCAN-D4 against ωB97M-V": {"on_each_member's_sign": {"agree": 3, "disagree": 0}, "on_each_pair's_order": {"agree": 3, "disagree": 0}, "mean_difference": 0.17, "mean_absolute_difference_as_percent_of_the_mean_size": 16.6, "mean_absolute_difference_in_changes_between_members_as_percent_of_their_mean_size": 19.0}, "B2GP-PLYP-D3(BJ) against ωB97M-V": {"on_each_member's_sign": {"agree": 3, "disagree": 0}, "on_each_pair's_order": {"agree": 3, "disagree": 0}, "mean_difference": 0.133, "mean_absolute_difference_as_percent_of_the_mean_size": 13.7, "mean_absolute_difference_in_changes_between_members_as_percent_of_their_mean_size": 53.2}}}, {"quantity": "the peak of the total cross section for ionisation by electrons, in Å²", "methods_and_checks": ["The binary-encounter-Bethe (BEB) model, on PySCF's Hartree–Fock orbitals with its threshold moved to DFT's ionisation energy, or on G₀W₀'s levels from ωB97X-D3(BJ). Both have core potentials beyond Ne. On 1 measured peak cross section of a transition metal's compound, BEB on Hartree–Fock's levels is off by 0.30 Å² (2.0%), but that is too few to judge."], "members": [{"member": "Mo(EtCp)", "BEB on Hartree–Fock's levels": 21.6, "BEB on G₀W₀'s levels": 26.1}, {"member": "Mo(EtCp)(CO)", "note": "In the reference determinant of B2GP-PLYP-D3(BJ), Mo(EtCp)(CO) is a mixture of spins (⟨S²⟩ is 0.92, against 0.75 for a pure doublet), which makes B2GP-PLYP-D3(BJ) less sure.", "BEB on Hartree–Fock's levels": 24.5, "BEB on G₀W₀'s levels": 29.1}, {"member": "Mo(EtCp)(CO)2", "BEB on Hartree–Fock's levels": 26.5, "BEB on G₀W₀'s levels": 30.7}], "agreement": {"BEB on G₀W₀'s levels against BEB on Hartree–Fock's levels": {"on_each_member's_sign": {"agree": 3, "disagree": 0}, "on_each_pair's_order": {"agree": 3, "disagree": 0}, "mean_difference": 4.43, "mean_absolute_difference_as_percent_of_the_mean_size": 18.3, "mean_absolute_difference_in_changes_between_members_as_percent_of_their_mean_size": 8.2}}}, {"quantity": "the mean static electronic polarisability, in Å³", "methods_and_checks": ["ωB97M-V without its VV10 term, in PySCF, with all electrons in x2c-TZVPPall and diffuse functions. The polarisability is the electronic part alone, from the dipole in small static fields. The check that follows covers only the members that are marked as within it. On 16 measured polarisabilities (of hydrides, halides, three metallocenes and OsO4), ωB97M-V is off by a mean of 0.31 Å³ (3.6%), which passes the limit of 6% that was set beforehand, as do its trends."], "members": [{"member": "Mo(EtCp)", "note": "It has no value, since the dipole didn't change linearly with the field."}, {"member": "Mo(EtCp)(CO)", "note": "In the reference determinant of B2GP-PLYP-D3(BJ), Mo(EtCp)(CO) is a mixture of spins (⟨S²⟩ is 0.92, against 0.75 for a pure doublet), which makes B2GP-PLYP-D3(BJ) less sure.", "ωB97M-V": 19.9}, {"member": "Mo(EtCp)(CO)2", "ωB97M-V": 22.1}]}]}